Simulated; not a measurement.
{"formula": "CdSb2S4", "space_group": "C2/m", "property": "refractive index and optical absorption", "method": {"name": "r²SCAN+rVV10 by independent particles, moved to HSE06's gap, without excitons, local fields, phonons or spin–orbit coupling", "program": "dft", "known_error": "In our tests on 54 crystals with direct gaps over 1.2 eV, it missed the refractive index measured below the gap by 3% on average, while Abbe numbers were about a quarter too high, and absorption near the edge was often only half the measured."}, "notes": ["Local fields would lower the index and the absorption most for light polarised perpendicular to its chains. If p, d or f levels of Sb form a band edge, spin–orbit coupling mixes them, which can brighten a weak or forbidden transition, though not one that parity forbids, and can shrink the spread between polarisations.", "The onsets share the error of HSE06's gap. In our tests on 150 semiconductors to which it gave 1 to 4 eV, HSE06 missed the measured gap by 0.3 eV on average, and was up to about 1 eV too narrow in ionic ones.", "Coordinates of k are in the reciprocal axes of the conventional cell.", "The remaining notes are on the crystal's structure and ground state.", "The gap in r²SCAN+rVV10 is typically 20 to 30% too narrow, by our tests."], "values": {"refractive_index_at_long_wavelengths": 2.84, "electronic_permittivity": 8.08, "refractive_index_at_589_nm": 3.23, "refractive_index_at_589_nm_by_polarisation": {"at 42° from a": 2.82, "along b": 3.42, "at 26° from c": 3.42}, "birefringence_at_long_wavelengths": 0.415, "birefringence_at_589_nm": 0.6, "abbe_number": null, "onset_of_direct_absorption_at_1_per_μm_eV": 2.3, "onset_above_band_gap_eV": 0.4, "onset_of_direct_absorption_at_10_per_μm_eV": 2.73, "direct_absorption_at_589_nm_per_μm": 0, "efficiency_of_an_ideal_solar_cell_0.5_μm_thick_by_direct_absorption_percent": 13.8}, "structure": {"cell": {"a": 12.883, "b": 3.851, "c": 7.93, "beta": 106.68}, "sites": [["Cd", "2a", 0, 0, 0], ["Sb", "4i", 0.2474, 0, 0.7591], ["S", "4i", 0.1415, 0, 0.3225], ["S", "4i", 0.3706, 0, 0.0646]], "relaxed_in": "r²SCAN+rVV10", "starting_structure": "a calculated one from the Alexandria database"}, "ground_state": {"method": "r²SCAN+rVV10", "program": "dft", "energy_above_hull_meV_per_atom": 26, "magnetic_order": "none"}, "notes_on_the_results": {"notes": ["Every transition is moved up by 0.41 eV, which makes the least direct gap 2.11 eV, as in HSE06. The band gap in HSE06 is 1.90 eV, and without phonons nothing is absorbed between the two.", "The transition across r²SCAN+rVV10's least direct gap, at a point near k = (0.34, 0, −0.43), is weak: its Kane energy 2|p|²/m is 0.22 eV, as a mean over polarisations. The first transition at that point whose mean Kane energy is 1 eV or more lies 0.40 eV higher.", "Some polarisation reaches 1 per μm at 2.21 eV, and at 2.50 eV all of them do, a spread of 0.29 eV. The first polarisation lies at 28° from c and the last at 53° from c, 81° apart.", "Up to 9 eV, the mean ε₂, smoothed by 0.1 eV, has a peak of 16 at 4.2 eV.", "The mean index rises by 0.5028 from 656 to 486 nm, for an Abbe number of 4.4, which doesn't count, since the crystal absorbs at or near those wavelengths.", "Sunlight (AM1.5G) offers 16.9 mA/cm² above the band gap of 1.90 eV, of which a film 500 nm thick on a mirror, with no reflection at its front, absorbs 9.4 by direct transitions. With only the radiative loss of a perfect absorber with that gap, a film's efficiency would be 13.8%."]}, "run_times": {"this_property": ["HSE06 single point with band energies (7 atoms, 96 k-points, bands at 7 k-points): 14 s on 16 vCPUs (AMD EPYC).", "r²SCAN+rVV10 single point with independent-particle optics (7 atoms, 108 k-points, 72 bands, k·p interpolation between the k-points): 56 s on 4 vCPUs (Intel Xeon).", "r²SCAN+rVV10 single point with independent-particle optics (7 atoms, 108 k-points, 1 k-point for the optics, 14 empty bands): 35 s on 4 vCPUs (Intel Xeon).", "Together these used 9.8 vCPU-minutes."]}}